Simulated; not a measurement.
{"series": "adsorption of a growth species, as the face changes (reaction: As₄(g) → As₄*; crystal: GaP; cover: none)", "what_changes": "the face", "about": "These values are gathered from the members' own records, and the series may have further members that aren't given here. A pair of members is compared in the methods that have both. The methods disagree on it if two put it in opposite orders, each by more than any stated margin, and it's otherwise too close to tell if one is within that margin. Signs are counted likewise. A percentage is null where the mean size is within the margin. Agreement between methods doesn't show that they're right.", "quantities": [{"quantity": "the adsorption energy, in eV", "methods_and_checks": ["Plane-wave PAW DFT on slabs in VASP 6.6.1, with no zero-point terms. A learned potential proposed the structures, r²SCAN+rVV10 converged them, and any other method is a single point on those. This sort of step hasn't been checked against measurements. Where 17 of our saddles' energies from the gas were set against experiments, mostly for small molecules on silicon and metals, r²SCAN+rVV10 was off by 0.38 eV on average (70% of their mean size), and too low in 16. On the same structures the error was 0.30 eV (55%) in rev-vdW-DF2, 0.28 eV (51%) in RPBE. These checks, and any counts of repeated searches, are from calculations in our DFT code, another code. On our DFT code's structures for 81 cases, VASP's barriers and energies differed from that code's by a mean 0.016 eV in r²SCAN+rVV10 (1.4% of their mean size), by 0.009 eV or less in HSE06-D3(BJ) and RPBE (under 1%), and by 0.031 eV in rev-vdW-DF2 (3%). In the 38 quickest of 64 cases that were repeated whole, r²SCAN+rVV10's values differed by a median 0.013 eV (1%). But three of those searches ended with another path or site, and had values up to fourfold, or 1.5 eV, apart. RPBE has no dispersion term, so can put a state that dispersion binds, as it does a large adsorbed molecule, far too high. The methods' agreement is therefore also counted without it."], "members": [{"member": "(001)-2×4 with mixed dimers", "r²SCAN+rVV10": -0.86, "HSE06-D3(BJ)": -1.25, "rev-vdW-DF2": -0.83, "RPBE": 0.08}, {"member": "(110)", "r²SCAN+rVV10": -0.74, "HSE06-D3(BJ)": -1.14, "rev-vdW-DF2": -0.7, "RPBE": 0.19}], "agreement": {"margin": 0.03, "all methods but RPBE": {"on_each_member's_sign": {"agree": 2, "disagree": 0}, "on_each_pair's_order": {"agree": 1, "disagree": 0}}, "all methods": {"on_each_member's_sign": {"agree": 0, "disagree": 2}, "on_each_pair's_order": {"agree": 1, "disagree": 0}}, "HSE06-D3(BJ) against r²SCAN+rVV10": {"on_each_member's_sign": {"agree": 2, "disagree": 0}, "on_each_pair's_order": {"agree": 1, "disagree": 0}, "mean_difference": -0.395, "mean_absolute_difference_as_percent_of_the_mean_size": 49.4, "mean_absolute_difference_in_changes_between_members_as_percent_of_their_mean_size": 8.3}, "rev-vdW-DF2 against r²SCAN+rVV10": {"on_each_member's_sign": {"agree": 2, "disagree": 0}, "on_each_pair's_order": {"agree": 1, "disagree": 0}, "mean_difference": 0.035, "mean_absolute_difference_as_percent_of_the_mean_size": 4.4, "mean_absolute_difference_in_changes_between_members_as_percent_of_their_mean_size": 8.3}, "RPBE against r²SCAN+rVV10": {"on_each_member's_sign": {"agree": 0, "disagree": 2}, "on_each_pair's_order": {"agree": 1, "disagree": 0}, "mean_difference": 0.935, "mean_absolute_difference_as_percent_of_the_mean_size": 116.9, "mean_absolute_difference_in_changes_between_members_as_percent_of_their_mean_size": 8.3}}}]}